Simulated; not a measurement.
{"formula": "Au8Ga", "space_group": "Immm", "property": "plasma frequency and Fermi velocity", "method": {"name": "r²SCAN", "program": "The DFT code and BoltzTraP2 26.3.1", "known_error": "In our tests on 28 metals, its plasma frequencies missed the measured ones by 13% in the median and were mostly too high, most of all in the magnets Fe and FeSn, at 1.7 and 2.6 times the measured."}, "notes": ["The sums over the Fermi surface are at 300 K, without spin–orbit coupling. The plasma frequency is Drude's, unscreened. All electrons are taken to have one mean free path λ, which isn't calculated. Correlations that make electrons heavier are left out."], "caution": "Some of these results are doubtful; see the notes after them.", "values": {"plasma_frequency_eV": 6.83, "rms_fermi_velocity_1e5_m_per_s": 10.1, "resistivity_times_mean_free_path_1e-16_ohm_m2": 11.1, "lowest_plasma_frequency_eV": 6.61, "highest_plasma_frequency_eV": 7.14, "resistivity_times_mean_free_path_along_best_axis_1e-16_ohm_m2": 10.1, "resistivity_times_mean_free_path_along_worst_axis_1e-16_ohm_m2": 11.9}, "structure": {"cell": {"a": 4.083, "b": 8.696, "c": 8.794}, "sites": [["Au", "4g", 0, 0.3302, 0], ["Au", "4i", 0, 0, 0.3311], ["Au", "8l", 0, 0.3367, 0.3369], ["Ga", "2a", 0, 0, 0]], "relaxed_in": "r²SCAN", "starting_structure": "a calculated one from the Alexandria database"}, "ground_state": {"method": "r²SCAN", "program": "dft", "energy_above_hull_meV_per_atom": 35, "magnetic_order": "none"}, "notes_on_the_results": {"notes": ["The plasma frequency is 7.14 eV along a, 6.73 along c and 6.61 along b, with a root mean square of 6.83. On their own k-mesh, these sums have 0.30 states per eV and atom at the Fermi level.", "The resistivity times λ is 10.1 × 10⁻¹⁶ Ω m² along a, 11.5 along c and 11.9 along b, with a harmonic mean of 11.1.", "A check of the slopes at some points suggests that the interpolation makes the plasma frequency about 4% too low.", "The remaining notes are on the crystal's structure and ground state.", "The crystal's relaxation began in space group C2/m with 9 atoms in the primitive cell, and ended within 0.03 Å of the higher symmetry of space group Immm."]}, "run_times": {"this_property": ["r²SCAN single point with band energies, 20 runs (9 atoms, 288 k-points): from 12 s (bands at 140 k-points) to 30 s (bands at 518 k-points) on 16 vCPUs (AMD EPYC), summing to 7.3 min.", "BoltzTraP2, band interpolation and Boltzmann transport, 4 runs (9 atoms, 5 bands): from 9 s (140 irreducible k-points) to 46 s (2,704 irreducible k-points) on 4 vCPUs (AMD EPYC), summing to 78 s.", "BoltzTraP2, band interpolation and Boltzmann transport (9 atoms, 5 bands, 8,362 irreducible k-points): 3.2 min on 32 vCPUs (AMD EPYC).", "Together these used 3.7 vCPU-hours."]}}